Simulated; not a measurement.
{"formula": "Ba3Mn3N5", "space_group": "P-1", "property": "altermagnetism and spin splitting", "method": {"name": "r²SCAN", "program": "dft", "known_error": "Its classing of a given order agreed with a second analysis for all 137 antiferromagnets in our tests, so it is as sure as the calculated order and structure."}, "notes": ["The remaining notes are on the crystal's structure and ground state.", "r²SCAN can choose the wrong magnetic order, or give one to a crystal that really has none."], "caution": "The crystal's structure or ground state is in some doubt; see the notes after the results.", "structure": {"cell": {"a": 5.923, "b": 8.029, "c": 8.866, "alpha": 103.99, "beta": 105.7, "gamma": 102.61}, "sites": [["Ba", "2i", 0.1714, 0.3678, 0.3833], ["Ba", "2i", 0.2041, 0.2246, 0.733], ["Ba", "2i", 0.2548, 0.9189, 0.1104], ["Mn", "2i", 0.2024, 0.4885, 0.0905], ["Mn", "2i", 0.4001, 0.8392, 0.4876], ["Mn", "2i", 0.415, 0.6758, 0.8258], ["N", "2i", 0.1752, 0.5759, 0.8959], ["N", "2i", 0.2604, 0.2447, 0.0562], ["N", "2i", 0.2751, 0.0213, 0.4424], ["N", "2i", 0.3477, 0.6689, 0.3079], ["N", "2i", 0.3338, 0.7467, 0.6486]], "relaxed_in": "r²SCAN", "starting_structure": "a calculated one from the Alexandria database"}, "values": {"is_altermagnet": false, "largest_spin_moment_within_a_sphere_μB": 3.23}, "ground_state": {"method": "r²SCAN", "program": "dft", "energy_above_hull_meV_per_atom": 62, "magnetic_order": "antiferromagnetic"}, "notes_on_the_results": {"notes": ["In the calculated order, spins are opposed in all of the Mn2–Mn2 pairs at 2.52 Å and in all of the Mn1–Mn1 pairs at 2.57 Å. An element's sites are numbered as they come in the structure. The real crystal's pattern can be another.", "It isn't an altermagnet, since a translation takes one spin's atoms to the other's, which makes the two spins' bands the same at every k-point. None of the orders that were searched is one.", "The remaining notes are on the crystal's structure and ground state.", "Calculated moments can open a gap as narrow as this crystal's in one that is really a metal, as r²SCAN's do in TaSe₂, though a real gap may also be wider."]}}